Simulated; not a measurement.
{"formula": "La2Ni2In", "space_group": "Pbam", "property": "orbital make-up of the electronic states", "method": {"name": "r²SCAN, with Löwdin's projections of the states", "program": "our DFT code", "known_error": "In our tests on 61 crystals, our DFT code and VASP agreed within 0.05 eV on a centre and 1 point on a share nine times in ten, but another choice of orbitals often changes a share by 10 to 60% of itself, and typically moves a centre by 0.1 eV, or by 0.3 for an early metal's d and 0.7 for a metal's p."}, "notes": ["Our DFT code projects the states on free atoms' orbitals, made orthogonal by Löwdin's method, and our own script averages over energy, so counts and shares are approximate.", "A shell's centre is the mean energy of the middle 80% of its filled states, over all its element's atoms, and its marks are the means around their 10% and 90% points. Its count includes its share of the bonds, so a formally empty shell has one too.", "Energies are from the Fermi level, and states are counted down to −12 eV, or −17 for La 5d, In 5s and In 5p. A shell may have gaps between its marks, so its centre is a mean and needn't be a level. Weight in a distant band can pull a mark far out, and the centre too.", "Densities of states are of both spins, and are converged to about 5%, except beside narrow peaks and in dips. Those at the Fermi level are averaged over about 0.1 eV, so beside a steep edge they take in its tail.", "The rest of the states lies in shells that aren't named, such as most elements' outer s, or in no orbital, as between the atoms. Most metals' empty p shells aren't projected on, so their neighbours' counts and shares take in part of that weight.", "The d shell of La is wide enough to take in part of the neighbours' states, so its weight in the filled states and at the Fermi level can be too high.", "The f shell of La is empty in the free atom, so its count is mixed in from other states, and its weight in the filled states and at the Fermi level depends much on the projection.", "These states are calculated without spin–orbit coupling, which would split In 5p."], "values": {"filled_shells": {"La 5d": {"electrons_per_atom": 2.3, "centre_eV": -2.12, "lower_mark_eV": -4.6, "upper_mark_eV": -0.4}, "La 4f": {"electrons_per_atom": 0.2, "centre_eV": -1.42, "lower_mark_eV": -2.8, "upper_mark_eV": -0.3}, "Ni 3d": {"electrons_per_atom": 8.9, "centre_eV": -1.72, "lower_mark_eV": -2.5, "upper_mark_eV": -0.9}, "In 5s": {"electrons_per_atom": 1.2, "centre_eV": -5.49, "lower_mark_eV": -6.3, "upper_mark_eV": -2.8}, "In 5p": {"electrons_per_atom": 2.1, "centre_eV": -1.75, "lower_mark_eV": -4.3, "upper_mark_eV": -0.3}}, "states_at_the_fermi_level_per_eV_per_atom": 0.61, "mean_states_per_eV_per_atom_in_ranges_from_the_fermi_level": {"−1.5 to 0 eV": 1.3, "−0.3 to 0 eV": 0.66, "0 to 0.3 eV": 0.65, "0 to 1.5 eV": 0.78}, "shares_at_the_fermi_level_percent": {"La 5d": 38, "Ni 3d": 25, "In 5p": 18, "La 4f": 5, "In 5s": 1, "the rest": 12}, "states_at_the_fermi_level_per_eV_per_atom_of_its_element": {"La 5d": 0.59, "La 4f": 0.078, "Ni 3d": 0.37, "In 5s": 0.036, "In 5p": 0.56}}, "structure": {"cell": {"a": 7.619, "b": 15.439, "c": 3.889}, "sites": [["La", "4g", 0.1099, 0.2162, 0], ["La", "4g", 0.2445, 0.9641, 0], ["Ni", "4h", 0.0551, 0.0744, 0.5], ["Ni", "4h", 0.1912, 0.8185, 0.5], ["In", "4h", 0.0737, 0.6284, 0.5]], "relaxed_in": "r²SCAN", "starting_structure": "a calculated one from the Materials Project"}, "ground_state": {"method": "r²SCAN", "program": "our DFT code", "energy_above_hull_meV_per_atom": 0, "magnetic_order": "none"}, "notes_on_the_results": {"notes": ["Within 1.5 eV of the Fermi level the density of states, per eV and atom and averaged over about 0.1 eV, is highest (2.59) at the lower end of that range. Within 1.5 eV of the Fermi level it is lowest (0.61) at the Fermi level."]}, "run_times": {"this_property": ["Our DFT code, r²SCAN single point with density of states (20 atoms, 135 k-points, 765-point k-mesh for the density of states): 61 s on 16 vCPUs (AMD EPYC)."]}}